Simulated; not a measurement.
{"formula": "Y4Rh", "space_group": "I4_1/amd", "property": "relaxed structure and formation energy", "method": {"name": "r²SCAN", "program": "dft", "known_error": "On alloys and other crystals with few anions or none in our tests, it missed measured formation enthalpies by 0.05 eV per atom and volumes by 1.5% on average. Its competing phases and elements may have used any of our builds. Put on one zero, their energies agreed within 0.13 meV per atom in nine of ten, but about one magnetic run in fifty ended in another state."}, "notes": ["A learned potential took the relaxation's first steps, and DFT finished it. No distortion of lower symmetry was looked for, except any that an order of spins or orbitals brings, so the crystal may be unstable against one.", "The hull is built from a list of measured and predicted phases of these elements, in the same method. Most of those were relaxed by a learned potential and then loosely by DFT, which in a few left the potential's cell as it was.", "In our tests the cohesive energies of 22 transition metals missed by 0.4 eV per atom on average, and a compound carries its elements' errors in proportion.", "The states at the Fermi level are averaged over about 0.1 eV.", "The formation energy is relative to hcp Y (ferromagnetic in r²SCAN, unlike the real metal; the moments lower that metal by about 40 meV per Y atom) and fcc Rh."], "caution": "Some of these results are doubtful; see the notes after them.", "values": {"formation_energy_eV_per_atom": -0.377, "energy_above_hull_meV_per_atom": 39, "cohesive_energy_eV_per_atom": 4.76, "band_gap_eV": 0.0, "states_at_fermi_level_per_eV_per_atom": 0.92, "unenhanced_sommerfeld_coefficient_mJ_per_K2_per_mol_of_atoms": 2.17, "density_g_per_cm3": 5.08, "volume_Å3_per_atom": 29.96, "magnetic_order": "ferromagnetic", "kind_of_order_is_decided_in_this_method": false, "net_moment_μB_per_formula_unit": 0.97, "dimensions_of_bonding": 3, "is_polar": false, "nearest_neighbours_Å": {"Y–Rh": 2.65}, "neighbours": {"Y": "2 Rh at 2.65 and 3.23 Å and 8 Y at 3.43 to 3.70 Å", "Rh": "8 Y (4 at 2.65 and 4 at 3.23 Å)"}, "lowest_mixture_of_other_formulas": [{"formula": "Y3Rh", "space_group": "Pnma", "share_of_atoms": 0.8, "formation_energy_eV_per_atom": -0.52, "structure_is_from": "the Materials Project"}, {"formula": "Y", "share_of_atoms": 0.2}], "energy_above_that_mixture_meV_per_atom": 39}, "structure": {"origin_choice": 2, "cell": {"a": 8.553, "c": 8.191}, "sites": [["Y", "16h", 0, 0.0497, 0.2092], ["Rh", "4a", 0, 0.75, 0.125]], "relaxed_in": "r²SCAN", "before_relaxation": {"source": "a calculated one from the Alexandria database", "space_group": "I-42d", "cell": {"a": 8.623, "c": 8.027}, "sites": [["Y", "16e", 0.0214, 0.1993, 0.3356], ["Rh", "4a", 0, 0, 0]]}}, "notes_on_the_results": {"notes": ["The crystal's relaxation began in space group I-42d with 10 atoms in the primitive cell, and ended within 0.03 Å of the higher symmetry of space group I4_1/amd.", "Another structure of this formula, one built by analogy with a form of Nd₄Rh, in space group Pm, lies 13 meV per atom below the crystal. That structure has a formation energy of −0.389 eV per atom and 29.0 Å³ per atom, and is listed with 15 atoms in its primitive cell. On its own mesh of k-points, that structure's gap is zero in r²SCAN.", "The magnetic order is undecided, since a rougher run with opposed spins, which are slight within the atomic spheres, ended near or below parallel spins and wasn't followed up. DFT often gives a metal weak moments that the real one lacks, so this one's may not be real."]}, "run_times": {"relaxation_and_ground_state": ["The learned potential PET-MAD, first guess at the structure, which DFT may not use (10 atoms): 13 s on 4 vCPUs (Intel Xeon).", "r²SCAN single point, 7 runs (10 atoms): from 13 s (5×5×5 k-mesh, light settings) to 32 s (5×5×5 k-mesh, spin-polarised, light settings) on 4 vCPUs, summing to 2.9 min.", "r²SCAN single point, 2 runs (10 atoms, 5×5×5 k-mesh, spin-polarised, light settings): 26 to 50 s each on 16 vCPUs.", "r²SCAN relaxation, 5 runs (10 atoms): from 11 s (7×7×7 k-mesh, 2 steps) to 27 s (7×7×7 k-mesh, spin-polarised, 2 steps) on 16 vCPUs, summing to 1.8 min.", "r²SCAN single point with band energies (10 atoms, 7×7×7 k-mesh, bands at 95 k-points, spin-polarised): 33 s on 16 vCPUs (AMD EPYC).", "Together these used 71 vCPU-minutes."]}}